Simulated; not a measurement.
{"material": "amorphous SiO₂/largely crystalline HfO₂ with an oxide layer of 75% Y and 25% Mg", "family": "dipole layers between amorphous silica and largely crystalline hafnia", "design": {"dopant": "Mg", "codopant": "Y", "share": 75}, "added_cations_1e14_per_cm2": {"Mg": 1.81, "Y": 5.44}, "method": "Learned potentials made this structure. NEP89 quenched the two films, and PET-MAD relaxed them, and then, with every mass set to 25 u, melted the middle of the stack at 5000 K, held it at 3200 K for 4.5 ps, cooled it to 1400 K in 9 ps and then to 100 K, and relaxed it. r²SCAN at 500 eV (PAW, Γ point, dipole correction) then relaxed it for up to 12 steps, towards 0.12 eV/Å. Atoms tagged 0 stayed where the potentials put them, and those tagged 2 moved as one body. The undoped stacks' and crystalline oxides' values were calculated beforehand in the DFT code, with the same PAW files. A threshold shift is the vacuum step of a blank, which is the same stack with a layer of HfO₂, less this stack's.", "check_against_measurements": "This method missed its check: for six elements, differences between mean shifts were 0.32 V off, where 0.25 was allowed and predicting no change gives 0.44. That supports a large change's direction, and not its size. The other quantities are unchecked. Measured with Y alone, in other stacks: −0.14 V for 0.1 nm of its oxide, and −0.22 V for 0.7 nm (Zheng et al., IEEE Transactions on Electron Devices, 2022).", "limits": "There is no silicon channel, gate metal or fixed charge, and the layer was put at the interface by hand. The potentials have no explicit long-range electrostatics. PET-MAD's energies favour large dipoles more than r²SCAN's do, so it probably exaggerates differences between layers. The slab's free faces can set its gap. The melt's height is fixed by an assumed volume for each oxide, which the added thickness mostly repeats.", "note": "This is one small glass. Its step scatters from glass to glass by 0.6 to 1.2 V, depending on the layer, so only the mean of many is a prediction. A state's shares are as the DFT code divides it among the atoms, and another division would give other shares.", "zero_of_the_shifts": "The blank only adds HfO₂ to HfO₂, which should shift nothing, yet its vacuum step lies 0.26 ± 0.05 V from that of the stack with no layer, for an unknown cause. So the zero of these shifts is unsure by about that much, and those from the blank were mostly more negative than the measured ones.", "threshold_shift_of_all_cells_V": {"mean": -0.417, "standard_error": 0.074, "cells": 127, "mean_from_the_stack_with_no_layer": -0.151}, "r2SCAN": {"vacuum_step_hafnia_less_silica_eV": -2.139, "slab_gap_eV": 3.702, "highest_filled_state_shares": {"O": 0.95, "Si": 0.02, "Hf": 0.01, "Y": 0.01, "Mg": 0.01}, "lowest_empty_state_shares": {"O": 0.4, "Si": 0.0, "Hf": 0.6, "Y": 0.0, "Mg": 0.0}, "threshold_shift_V": 0.787, "largest_force_left_eV_per_angstrom": 0.09, "dopants": {"Mg": {"effective_coordination_number": 4.86, "oxygen_bond_angstrom": 2.073, "share_of_its_oxygens_on_Si": 0.75, "share_of_its_oxygens_on_Hf": 0.25}, "Y": {"effective_coordination_number": 5.2, "oxygen_bond_angstrom": 2.26, "share_of_its_oxygens_on_Si": 0.57, "share_of_its_oxygens_on_Hf": 0.46}}, "Si_O_Si_bridges": 40, "oxygens_on_one_Si": 16, "O_O_bonds": 0}, "structure_from_the_learned_potentials": {"cell_angstrom": [10.5, 10.5, 29.0], "elements": "O O O O Si O O Si O Si O Si O O O O O Si Si O O Si Si Si O Si O O O Si O O O Si Si O O O Si O Si O O Si O Si O O Si O O O O O Si O O O O O O Si O Si Si O O O Si O O Si O O Hf O O O O O Hf O Hf Hf O O O Hf Hf O Hf Hf O O Hf Hf O O O O O O O O O Hf O O Hf Hf O O O O O O O Hf O O O Hf Hf Hf O Hf Hf O O O Hf O O O Hf O O O Hf O Hf O Hf O Y O O O Y O Y Y Y Mg O O O O O Mg O Y O", "tags": "1110101011001110101010100111111101010000011100000000000110011100111100011122121222121121222221111111221212212122121121211121112222122112211121221111111111111111111", "positions_angstrom": [[0.579, 5.197, 11.009], [9.621, 7.548, 11.53], [2.483, 3.198, 12.522], [5.884, 2.443, 5.745], [2.736, 1.724, 11.893], [0.564, 1.267, 5.66], [6.957, 1.059, 12.596], [8.22, 1.629, 8.545], [6.201, 5.965, 12.698], [2.11, 5.671, 10.471], [4.979, 0.571, 7.51], [3.121, 4.092, 7.928], [10.101, 9.102, 14.048], [0.84, 9.479, 10.047], [9.246, 10.161, 11.395], [8.508, 2.124, 5.505], [7.834, 8.372, 9.837], [9.2, 8.319, 6.122], [1.769, 8.556, 9.192], [8.0, 7.351, 5.516], [5.622, 0.636, 10.229], [5.835, 0.018, 8.763], [8.429, 8.706, 11.286], [1.862, 1.843, 9.022], [3.276, 1.653, 5.876], [4.587, 7.989, 9.2], [8.464, 1.938, 10.112], [3.004, 4.915, 9.333], [8.959, 6.035, 9.485], [9.589, 5.932, 10.972], [2.841, 6.123, 14.298], [1.674, 7.105, 9.924], [7.012, 6.582, 7.793], [5.772, 7.426, 12.162], [3.934, 6.487, 6.415], [3.329, 8.958, 9.505], [9.583, 1.3, 7.742], [5.411, 6.386, 5.72], [4.66, 1.943, 6.695], [0.157, 7.94, 5.473], [6.974, 6.236, 6.192], [9.608, 2.099, 12.328], [2.944, 1.872, 10.217], [9.751, 7.741, 14.905], [1.915, 0.639, 7.93], [9.534, 1.0, 6.138], [1.792, 3.168, 8.06], [2.84, 7.321, 5.555], [8.152, 7.243, 8.753], [7.395, 0.229, 8.357], [2.162, 9.77, 5.67], [4.149, 7.168, 7.856], [7.429, 4.682, 5.874], [3.195, 5.057, 6.64], [1.643, 8.293, 6.052], [4.248, 1.277, 12.361], [5.164, 7.331, 10.594], [9.048, 9.944, 5.871], [7.467, 2.858, 7.787], [2.941, 5.713, 11.806], [2.333, 8.757, 13.961], [5.71, 1.463, 11.663], [4.41, 3.12, 7.784], [1.981, 0.748, 6.285], [3.458, 7.61, 14.303], [0.472, 1.682, 9.957], [5.728, 8.938, 8.637], [1.643, 0.632, 12.34], [7.337, 3.072, 6.179], [9.196, 7.953, 7.725], [1.437, 8.235, 7.649], [9.762, 1.28, 10.959], [5.665, 3.365, 17.593], [0.576, 8.36, 19.881], [2.222, 0.471, 23.099], [0.47, 6.87, 23.523], [10.297, 0.935, 15.658], [2.226, 9.718, 21.515], [7.746, 0.236, 19.173], [5.723, 9.725, 21.511], [9.222, 0.472, 23.097], [5.723, 7.198, 21.712], [9.206, 9.437, 19.426], [5.722, 0.475, 23.096], [5.272, 6.132, 18.211], [7.419, 8.404, 19.972], [5.722, 1.948, 21.706], [9.256, 4.241, 19.306], [7.474, 8.312, 21.995], [7.473, 4.43, 23.468], [5.722, 5.724, 23.1], [0.474, 3.058, 21.997], [3.974, 4.429, 23.472], [0.525, 3.343, 19.953], [7.377, 6.995, 17.247], [0.632, 2.475, 16.634], [8.301, 7.822, 15.618], [2.539, 6.395, 18.49], [4.753, 3.703, 14.602], [0.196, 5.535, 18.706], [0.473, 4.428, 23.468], [9.223, 7.193, 21.702], [9.395, 3.006, 17.736], [7.476, 6.872, 23.522], [4.025, 8.765, 19.652], [7.474, 3.062, 21.994], [2.223, 7.19, 21.709], [7.065, 5.542, 15.877], [3.972, 8.31, 21.999], [6.422, 3.679, 15.46], [7.473, 9.68, 23.47], [0.471, 9.677, 23.466], [7.195, 1.803, 15.812], [2.223, 1.941, 21.708], [5.362, 0.773, 18.194], [2.163, 8.904, 17.711], [3.971, 6.87, 23.527], [5.858, 4.564, 19.242], [9.224, 1.944, 21.708], [0.647, 3.672, 15.195], [3.991, 3.684, 19.692], [2.065, 4.568, 19.342], [3.972, 3.061, 21.997], [4.028, 7.659, 17.786], [7.757, 5.534, 18.695], [1.989, 10.029, 19.404], [2.222, 5.721, 23.101], [5.722, 4.476, 21.513], [3.972, 1.621, 23.523], [3.974, 9.679, 23.472], [3.781, 2.068, 17.879], [7.472, 1.622, 23.521], [9.22, 9.721, 21.512], [2.428, 1.191, 16.613], [5.923, 9.698, 19.34], [9.224, 4.47, 21.511], [0.473, 1.619, 23.526], [5.913, 3.078, 11.408], [0.678, 7.354, 18.033], [5.996, 8.501, 17.695], [9.222, 5.724, 23.094], [3.051, 1.131, 19.392], [0.474, 8.307, 21.994], [2.225, 4.47, 21.516], [8.527, 1.322, 14.146], [9.892, 6.346, 14.08], [0.204, 0.198, 18.838], [0.45, 7.781, 16.075], [4.526, 4.368, 12.602], [7.129, 8.422, 12.237], [1.387, 9.874, 15.627], [1.255, 4.87, 13.537], [7.386, 1.862, 17.914], [8.014, 5.588, 13.73], [2.207, 3.481, 17.725], [4.632, 7.951, 13.188], [7.435, 3.234, 19.824], [3.958, 7.902, 15.837], [9.18, 7.922, 18.086], [7.868, 3.241, 11.91], [7.72, 3.573, 13.928], [0.964, 9.138, 12.195], [8.691, 5.031, 11.902]]}, "structure_after_r2SCAN": {"cell_angstrom": [10.5, 10.5, 29.0], "elements": "O O O O Si O O Si O Si O Si O O O O O Si Si O O Si Si Si O Si O O O Si O O O Si Si O O O Si O Si O O Si O Si O O Si O O O O O Si O O O O O O Si O Si Si O O O Si O O Si O O Hf O O O O O Hf O Hf Hf O O O Hf Hf O Hf Hf O O Hf Hf O O O O O O O O O Hf O O Hf Hf O O O O O O O Hf O O O Hf Hf Hf O Hf Hf O O O Hf O O O Hf O O O Hf O Hf O Hf O Y O O O Y O Y Y Y Mg O O O O O Mg O Y O", "tags": "1110101011001110101010100111111101010000011100000000000110011100111100011122121222121121222221111111221212212122121121211121112222122112211121221111111111111111111", "positions_angstrom": [[0.563, 5.138, 10.943], [9.63, 7.496, 11.482], [2.523, 3.104, 12.496], [5.884, 2.443, 5.745], [2.773, 1.618, 11.888], [0.564, 1.267, 5.66], [6.993, 0.95, 12.546], [8.22, 1.629, 8.545], [6.25, 5.87, 12.649], [2.071, 5.678, 10.432], [4.979, 0.571, 7.51], [3.121, 4.092, 7.928], [10.136, 8.989, 13.921], [0.839, 9.522, 9.976], [9.269, 10.121, 11.382], [8.508, 2.124, 5.505], [7.837, 8.376, 9.829], [9.2, 8.319, 6.122], [1.773, 8.556, 9.177], [8.0, 7.351, 5.516], [5.612, 0.614, 10.225], [5.835, 0.018, 8.763], [8.452, 8.671, 11.273], [1.862, 1.843, 9.022], [3.276, 1.653, 5.876], [4.61, 7.959, 9.2], [8.474, 1.916, 10.113], [2.985, 4.954, 9.301], [8.954, 6.015, 9.448], [9.58, 5.882, 10.928], [3.096, 5.808, 14.21], [1.587, 7.131, 9.97], [7.012, 6.582, 7.793], [5.844, 7.332, 12.105], [3.934, 6.487, 6.415], [3.33, 8.882, 9.568], [9.583, 1.3, 7.742], [5.411, 6.386, 5.72], [4.66, 1.943, 6.695], [0.157, 7.94, 5.473], [6.974, 6.236, 6.192], [9.671, 2.046, 12.298], [2.948, 1.811, 10.216], [9.83, 7.612, 14.758], [1.915, 0.639, 7.93], [9.534, 1.0, 6.138], [1.792, 3.168, 8.06], [2.84, 7.321, 5.555], [8.152, 7.243, 8.753], [7.395, 0.229, 8.357], [2.162, 9.77, 5.67], [4.149, 7.168, 7.856], [7.429, 4.682, 5.874], [3.195, 5.057, 6.64], [1.643, 8.293, 6.052], [4.268, 1.146, 12.364], [5.236, 7.251, 10.547], [9.048, 9.944, 5.871], [7.467, 2.858, 7.787], [2.9, 5.688, 11.768], [2.303, 8.386, 13.777], [5.721, 1.397, 11.67], [4.41, 3.12, 7.784], [1.981, 0.748, 6.285], [3.526, 7.369, 14.161], [0.483, 1.682, 9.948], [5.718, 8.941, 8.637], [1.709, 0.505, 12.369], [7.337, 3.072, 6.179], [9.196, 7.953, 7.725], [1.437, 8.235, 7.649], [9.782, 1.236, 10.926], [5.81, 3.166, 17.435], [0.704, 8.144, 19.683], [2.359, 0.262, 22.892], [0.606, 6.66, 23.317], [10.441, 0.737, 15.522], [2.362, 9.508, 21.308], [7.876, 0.008, 18.983], [5.86, 9.516, 21.305], [9.358, 0.263, 22.89], [5.859, 6.989, 21.506], [9.338, 9.218, 19.225], [5.859, 0.266, 22.889], [5.409, 5.943, 18.044], [7.543, 8.174, 19.764], [5.859, 1.739, 21.499], [9.396, 4.041, 19.107], [7.61, 8.102, 21.788], [7.61, 4.22, 23.262], [5.859, 5.515, 22.893], [0.61, 2.848, 21.79], [4.11, 4.219, 23.265], [0.664, 3.135, 19.751], [7.476, 6.805, 17.106], [0.758, 2.282, 16.474], [8.378, 7.649, 15.465], [2.669, 6.182, 18.295], [4.867, 3.446, 14.511], [0.334, 5.319, 18.494], [0.609, 4.218, 23.262], [9.36, 6.984, 21.496], [9.52, 2.798, 17.56], [7.612, 6.662, 23.315], [4.146, 8.556, 19.468], [7.61, 2.852, 21.788], [2.359, 6.981, 21.502], [7.165, 5.369, 15.744], [4.108, 8.1, 21.792], [6.543, 3.477, 15.338], [7.609, 9.47, 23.263], [0.608, 9.468, 23.259], [7.321, 1.598, 15.666], [2.359, 1.731, 21.501], [5.502, 0.578, 18.029], [2.281, 8.707, 17.531], [4.107, 6.661, 23.32], [5.998, 4.366, 19.06], [9.36, 1.734, 21.501], [0.706, 3.525, 15.084], [4.126, 3.476, 19.51], [2.204, 4.356, 19.137], [4.108, 2.852, 21.79], [4.135, 7.455, 17.612], [7.883, 5.317, 18.519], [2.12, 9.83, 19.208], [2.359, 5.512, 22.894], [5.858, 4.267, 21.307], [4.108, 1.411, 23.316], [4.11, 9.47, 23.266], [3.926, 1.864, 17.66], [7.608, 1.413, 23.314], [9.357, 9.512, 21.305], [2.584, 0.988, 16.406], [6.05, 9.491, 19.137], [9.36, 4.261, 21.304], [0.609, 1.409, 23.32], [5.905, 3.013, 11.451], [0.806, 7.145, 17.839], [6.087, 8.319, 17.495], [9.359, 5.514, 22.888], [3.17, 0.934, 19.165], [0.61, 8.098, 21.788], [2.361, 4.26, 21.309], [8.64, 1.11, 14.02], [9.99, 6.214, 13.942], [0.328, -0.013, 18.656], [0.544, 7.627, 15.905], [4.517, 4.344, 12.62], [7.174, 8.343, 12.232], [1.544, 9.705, 15.431], [1.292, 4.749, 13.445], [7.528, 1.65, 17.75], [8.059, 5.468, 13.694], [2.358, 3.273, 17.53], [4.691, 7.849, 13.108], [7.576, 3.023, 19.639], [3.984, 7.758, 15.683], [9.31, 7.694, 17.908], [7.885, 3.169, 11.86], [7.842, 3.442, 13.845], [1.004, 9.016, 12.067], [8.679, 4.967, 11.836]]}, "run_times": ["melt and quench of 2 cells with the learned potential PET-MAD, 64 runs (163 atoms): 2,088 to 6,359 s each on 4 vCPUs (AMD EPYC, Intel Xeon).", "r²SCAN relaxation, 127 runs (163 atoms): 118 to 863 s each on 16 vCPUs (AMD EPYC, Intel Xeon).", "HSE06 single point, 4 runs (163 atoms): 732 to 803 s each on 16 vCPUs (AMD EPYC, Intel Xeon)."]}